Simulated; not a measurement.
{"formula": "PdSe2", "space_group": "Pbca", "property": "core-level shift in X-ray photoemission", "of": {"line": "Pd 3d", "reference": "palladium, in space group 225"}, "method": {"name": "r²SCAN without spin–orbit coupling, with a core electron lifted to the Fermi level on one atom in a supercell of 48 atoms, and the valence electrons relaxed (ΔSCF). Our own script subtracts the reference crystal's result", "program": "VASP 6.6.1", "known_error": "In our tests on 43 lines of metals it missed the measured shifts by 0.3 eV on average, and Pd's and Pt's in intermetallics were about 0.6 too high."}, "notes": ["A positive shift is a higher binding energy than the reference's. The initial-state part is from the level's depth in the ground state, and the screening part is positive where the hole is screened less well than in the reference. Satellites, vibrations and surfaces are left out.", "The level's depth is from the crystal's own cell, and the screening part from two runs of the supercell with the same settings, with the hole and without. There the hole's atom is a species of its own, and the others may have softer PAW files.", "The reference was calculated at its measured structure.", "The remaining notes are on the crystal's structure and ground state.", "A real form can lie above another if it is made at high pressure or temperature. DFT can also misrank two forms, as r²SCAN puts rutile above anatase, and hcp Co above bcc."], "caution": "The crystal's structure or ground state is in some doubt; see the notes after the results.", "values": {"binding_energy_from_the_fermi_level_eV": 336.63, "binding_energy_shift_eV": 1.55, "initial_state_part_eV": 0.99, "screening_part_eV": 0.56, "counted_from": "the Fermi level", "reference_counted_from": "the Fermi level"}, "structure": {"cell": {"a": 5.772, "b": 5.899, "c": 7.706}, "sites": [["Pd", "4a", 0, 0, 0], ["Se", "8c", 0.1116, 0.1186, 0.4063]], "relaxed_in": "r²SCAN+rVV10", "starting_structure": "a measured one from the Crystallography Open Database"}, "measured": ["The measured binding energy of the core level of its Pd atoms is 336.6 eV, for the 3d5/2 line, counted from the valence band's top, by photoemission, on a single crystal (Ryu et al., arXiv:2107.08635, 2021)."], "ground_state": {"method": "r²SCAN+rVV10", "program": "our DFT code", "energy_above_hull_meV_per_atom": 9, "magnetic_order": "none"}, "notes_on_the_results": {"notes": ["The remaining notes are on the crystal's structure and ground state.", "The crystal lies 9 meV per atom above another structure of this formula, one built by analogy with a form of PtSe₂, in space group P-3m1.", "The ground state's bands, in r²SCAN+rVV10, touch or overlap only slightly, and that functional can close a real gap."]}, "run_times": {"this_property": ["VASP, r²SCAN ground state with its core levels, 2 runs: 15 s (1 atom, 24×24×24 k-mesh) and 2.3 min (12 atoms, 350 k-points) on 16 vCPUs.", "VASP, r²SCAN ΔSCF core-level binding energy from a ground state and a core-hole run, 2 runs: 4.9 min (27 atoms, 4×4×4 k-mesh) and 33 min (48 atoms, 3×3×3 k-mesh) on 16 vCPUs.", "Together these used 11 vCPU-hours.", "Its runs, timed or not, include those on its reference."]}}